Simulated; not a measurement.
{"formula": "CsKSeS", "space_group": "P3m1", "property": "spin–orbit splittings at the band edges", "method": {"name": "r²SCAN with spin–orbit coupling", "program": "dft", "known_error": "In our tests on 11 semiconductors with no atom heavier than tellurium, r²SCAN's split-off energies were typically 5% under the measured ones (in Carrier and Wei, arXiv:cond-mat/0403409), while its gaps are usually too narrow, and its spin splittings have had only one test against measurement (Sakano et al., arXiv:1205.3005)."}, "notes": ["The bands, and so the gap, were made self-consistent with spin–orbit coupling, with no atom moved.", "The remaining notes are on the crystal's structure and ground state.", "The gap in r²SCAN+rVV10 is typically 20 to 30% too narrow, by our tests."], "structure": {"cell": {"a": 5.229, "c": 6.238}, "sites": [["Cs", "1a", 0, 0, 0], ["K", "1b", "1/3", "2/3", 0.4724], ["Se", "1c", "2/3", "1/3", 0.6684], ["S", "1c", "2/3", "1/3", 0.3032]], "relaxed_in": "r²SCAN+rVV10", "starting_structure": "a calculated one from the Alexandria database"}, "values": {"r²SCAN_gap_without_the_coupling_eV": 1.47, "r²SCAN_gap_with_the_coupling_eV": 1.4, "valence_top_at": "Γ", "conduction_bottom_at": "A", "valence_spin_splitting_meV": 0, "valence_spin_splitting_coefficient_α_eV_Å": "under 0.05", "conduction_spin_splitting_meV": 0, "conduction_spin_splitting_coefficient_α_eV_Å": "under 0.05"}, "ground_state": {"method": "r²SCAN+rVV10", "program": "dft", "energy_above_hull_meV_per_atom": 30, "magnetic_order": "none"}, "notes_on_the_results": {"notes": ["Without the coupling, neither edge is a threefold level that lies clear of the other bands, so no split-off energy is given.", "Spins at the valence edge: the band's two branches lie within 1 meV of each other. Near Γ they have no splitting that is linear in k, or one with a coefficient under 0.05 eV Å. The fit gives about 0.006, which is too small to be resolved here.", "Spins at the conduction edge: the band's two branches lie within 1 meV of each other. Near A they have no splitting that is linear in k, or one with a coefficient under 0.05 eV Å. The fit gives about 0.042, which is too small to be resolved here."]}, "run_times": {"this_property": ["r²SCAN single point, 2 runs (4 atoms): 3 s (100 k-points) and 9 s (288 k-points) on 4 vCPUs.", "r²SCAN single point with band energies, 3 runs (4 atoms, 100 k-points): from 5 s (bands at 78 k-points) to 8 s (bands at 30 k-points) on 4 vCPUs, summing to 19 s.", "r²SCAN+SOC single point with band energies (4 atoms, 100 k-points, with a search for the band edges over many further k-points): 11 s on 16 vCPUs (Intel Xeon).", "Together these used 5.0 vCPU-minutes."]}}